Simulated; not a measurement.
{"formula": "V2Ni9As", "space_group": "P4/mmm", "property": "optical response and colour of a metal", "method": {"name": "r²SCAN", "program": "dft", "known_error": "In our tests on 21 metals, its reflectance near 633 nm missed the measured one by 4 percentage points in the median, but by 19 to 28 in copper, TiN and AuAl₂, and in an earlier test by 38 in VN."}, "notes": ["The spectrum is that of independent particles, without local fields or spin–orbit coupling. The free electrons' damping isn't calculated, but taken as 0.1 eV. The transitions between bands are smeared by 0.1 eV, and their lifetimes, which would smooth peaks and dips, are left out.", "A reflectance is a flat surface's at normal incidence, and the colour is that of its mirror reflection in daylight. They and ε are means over polarisations. The film is free-standing and has that mean ε, and the sunlight is AM1.5G. The sphere is far smaller than the wavelength, and a value for a range is a mean over photon energy.", "These are the figures of the magnetic order that is given, and can change much with that order. The plasma energy and colour can be far off if the moments are false.", "The lowest plasmon is taken as the first energy at which ε₁ rises through zero with an ε₂ under 2, or under 5 if that zero is sharp. The strongest peak of energy loss can lie far higher. Over 8 eV ε₁ often grazes zero, so the plasmon can be many eV wide, and another zero could have counted. Its energy hasn't been tested against measurement.", "The remaining notes are on the crystal's structure and ground state.", "r²SCAN can give a metal moments that are too large, or that the real one lacks, and can choose the wrong order."], "caution": "The crystal's structure or ground state is in some doubt; see the notes after the results.", "structure": {"cell": {"a": 3.521, "c": 10.678}, "sites": [["V", "2g", 0, 0, 0.3327], ["Ni", "1c", 0.5, 0.5, 0], ["Ni", "2e", 0, 0.5, 0.5], ["Ni", "2h", 0.5, 0.5, 0.3364], ["Ni", "4i", 0, 0.5, 0.1732], ["As", "1a", 0, 0, 0]], "relaxed_in": "r²SCAN", "starting_structure": "a calculated one from the Alexandria database"}, "values": {"unscreened_plasma_energy_of_free_electrons_eV": 2.39, "least_unscreened_plasma_energy_over_polarisations_eV": 1.72, "polarisation_of_plasmon_and_onset": "across c", "lowest_plasmon_eV": 15.9, "interband_onset_eV": null, "reflectance_percent": {"450 nm": 64, "550 nm": 65, "633 nm": 67, "650 nm": 67}, "permittivity_at_633_nm": {"ε1": -6.8, "ε2": 40}, "interband_ε2": {"0.5 eV": 70, "0.75 eV": 56, "1 eV": 60, "1.25 eV": 49, "1.5 eV": 50, "2 eV": 39, "3 eV": 19, "5 eV": 7.1}, "plasmonic_quality_−ε1/ε2_at_633_nm": 0.17, "colour_CIELAB": {"L*": 85, "a*": 1, "b*": 1, "C*": 2}, "sunlight_absorbed_by_an_opaque_piece_percent": 35, "daylight_through_a_10_nm_film_percent": 12, "width_of_hyperbolic_range_eV": 0.0, "absorption_of_a_small_sphere_in_water_um2_per_um3": {"400 to 700 nm": 9.7, "700 to 1350 nm": 2.7}, "mean_interband_ε2_from_800_to_2500_nm": 56}, "ground_state": {"method": "r²SCAN", "program": "dft", "energy_above_hull_meV_per_atom": 52, "magnetic_order": "ferromagnetic", "kind_of_order_is_decided_in_this_method": false}, "notes_on_the_results": {"notes": ["The free electrons' plasma energy is 2.39 eV (2.7 across c and 1.7 along c). The plasmon is given for light polarised across c, where the crystal conducts best. That polarisation's ε₁ first rises through zero at 0.27 eV, but with an ε₂ of 133 that is too damped to count as a plasmon. The lowest zero that is sharp, or has little loss, is the plasmon at 15.90 eV.", "For light polarised across c, the ε₂ of the transitions between bands is already over 1 at 0.3 eV, the lowest energy that is looked at, so no onset is given. A clear window, in which it stays under 1 just above the plasmon, is looked for only where the plasmon lies under 5 eV.", "The absorption of a small sphere of it in water has no strong, clear peak between 0.5 and 5 eV, but rises to 76 μm² per μm³ by 5 eV. The sphere's plasmon needs ε₁ near −3.5 and a small ε₂.", "From 1.68 eV to 1.79 eV, ε₁ is negative for one polarisation and positive for another. But to count as hyperbolic it has to be larger in size than ε₂ in both, and no such range is 0.05 eV wide. Within that stretch it comes nearest at 1.75 eV, where ε is −2.1 + 46i across c and 2.4 + 48i along c.", "The remaining notes are on the crystal's structure and ground state.", "The magnetic order is undecided, since the lowest states are too close to rank with confidence."]}, "run_times": {"this_property": ["r²SCAN single point with independent-particle optics (12 atoms, 784 k-points, 196-point k-mesh for the optics, 203 bands, k·p interpolation between the k-points, spin-polarised): 1.9 min on 16 vCPUs (Intel Xeon)."]}}